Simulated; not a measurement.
{"material": "amorphous Si₅₇H₄₃ at 1.769 g/cm³", "family": "covalent amorphous films", "design": {"base": "Si", "second": "H", "second_percent": 43, "third": null, "third_percent": 0, "fourth": null, "fourth_percent": 0, "packing": 85}, "nominal_atomic_percent": {"H": 43.0, "Si": 57.0}, "method": "One cell of this glass, which learned potentials quenched from the melt and DFT then relaxed. One cell's values scatter about the glass's. Springs hindered gas molecules from forming while it was hot, and where there is Si they also hinder any O from bonding to C or H. The density is an input. So fast a quench leaves far more dangling bonds than a real film has, and the composition may really crystallise or unmix. VASP then calculated the cells in r²SCAN+rVV10 at one k-point, without spin. A cell counts as relaxed if no force is over 0.15 eV/Å. A learned potential proposes how the ions follow a strain or a field, and directions in which it slides are pinned. That can leave one cell's modulus a fifth too high. The moduli are Voigt's averages, an upper bound. Neighbours are counted within 0.4 Å of the sum of their covalent radii but not across four-membered rings, and their means are over the atoms other than hydrogen. The mean bond length averages each kind of bond's median, and leaves out bonds to hydrogen. The formation energy is from the elements' crystals and molecules, whose runs had their own cutoff and k-meshes, with no correction. The electrons' responses are plain r²SCAN's. The spectrum is of independent electrons on a finer mesh, with the empty bands raised by HSE06's shift. The index is at 633 nm, from ε∞ in a finite field, with that spectrum's dispersion. A defect's absorption can pull a cell's index below √ε∞.", "check_against_measurements": {"summary": "Against measurements on deposited films, at their measured densities, this method's mean error, and its root-mean-square error in a change, were: Young's modulus 15% high and 31% (9 cases, and 4 with no value); index 31% high and 76% (10 cases, and 7 with no value); dielectric constant κ 4% low and 23% (13 cases, and 1 with no value). Over amorphous materials of all sorts, they were 1% high and 2% for 50 bond lengths, and 1% high and 13% for 53 coordination numbers. The index did no better than predicting no change. No formation energy or thermal conductivity was compared.", "properties": {"Young's modulus": {"bar": "missed, with an error in a change of 31%, against a bar of 22% and 143% for predicting no change", "least_change_taken_as_resolved": "37%"}, "dielectric constant κ": {"bar": "missed, with an error in a change of 23%, against a bar of 15% and 40% for predicting no change", "least_change_taken_as_resolved": "27%"}, "mean bond length": {"bar": "missed, with an error in a change of 2.7% among films, against a bar of 2% and 22% for predicting no change", "least_change_taken_as_resolved": "4%"}, "mean coordination number": {"bar": "missed, with an error in a change of 13% (15% among films), against a bar of 10% and 69% for predicting no change", "least_change_taken_as_resolved": "17%"}}, "failed": {"refractive index": "an error in a change of 76%, against a bar of 3.5% and 18% for predicting no change"}}, "atoms_in_the_cell": {"H": 62, "Si": 82}, "density_g_per_cm3": 1.769, "youngs_modulus_gpa": 41.417, "mean_coordination": 3.976, "mean_bond_length_angstrom": 2.342, "formation_energy_ev_per_atom": 0.159, "pressure_gpa": 1.085, "bulk_modulus_gpa": 28.149, "shear_modulus_gpa": 16.504, "hse06_gap_between_levels_at_gamma_ev": 0.433, "failures": ["It gave no response to a field. Its gap in r²SCAN is under 0.25 eV, which is too narrow for a finite field."], "structure_from_the_learned_potential": {"cubic_cell_side_angstrom": 13.046, "positions_angstrom": {"H": [[9.773, 10.066, 8.445], [2.017, 1.109, 3.147], [11.661, 2.288, 5.919], [2.052, 5.296, 10.263], [5.862, 5.189, 8.129], [5.465, 3.256, 2.078], [12.329, 6.367, 8.13], [2.859, 3.692, 12.755], [12.939, 9.033, 6.559], [12.957, 0.854, 4.533], [11.798, 10.677, 9.451], [7.984, 5.646, 0.956], [6.867, 7.84, 1.004], [2.352, 5.981, 2.828], [1.17, 9.56, 0.008], [6.008, 3.205, 6.777], [0.334, 9.802, 2.758], [5.565, 10.158, 12.547], [12.031, 8.547, 0.061], [11.258, 12.789, 5.563], [10.885, 8.044, 9.953], [8.224, 1.299, 4.733], [1.374, 4.267, 1.456], [6.989, 8.424, 11.625], [4.517, 1.841, 0.092], [4.175, 7.3, 4.009], [5.846, 0.729, 5.108], [12.445, 5.378, 10.719], [3.021, 1.535, 7.113], [9.359, 7.637, 7.766], [4.971, 0.676, 2.894], [6.389, 2.929, 9.095], [12.734, 9.302, 11.151], [11.334, 5.965, 3.617], [1.967, 6.264, 6.408], [1.126, 8.116, 9.471], [4.846, 6.542, 10.429], [5.861, 7.522, 7.703], [4.57, 5.357, 2.741], [2.685, 13.029, 1.222], [12.614, 11.531, 1.611], [6.958, 12.017, 3.455], [11.161, 4.247, 9.432], [3.736, 4.875, 8.615], [12.165, 8.139, 2.667], [11.481, 10.01, 4.162], [6.447, 6.864, 4.238], [4.434, 3.495, 5.703], [6.564, 2.766, 3.923], [5.35, 7.109, 12.708], [5.902, 4.601, 4.724], [3.681, 7.488, 6.593], [3.099, 6.563, 12.083], [0.637, 12.077, 4.269], [3.551, 7.525, 1.689], [10.443, 0.658, 3.711], [10.147, 9.474, 6.156], [9.27, 6.901, 2.579], [7.413, 5.67, 10.882], [7.341, 9.001, 6.509], [5.806, 3.217, 11.656], [0.945, 5.46, 12.5]], "Si": [[1.154, 12.001, 11.088], [4.308, 8.152, 2.801], [6.79, 10.249, 7.117], [0.945, 5.659, 5.504], [11.064, 0.962, 8.465], [1.794, 1.311, 1.684], [1.462, 11.719, 5.456], [0.908, 3.588, 7.79], [1.132, 9.433, 5.824], [11.571, 12.504, 1.168], [8.167, 11.927, 6.3], [3.965, 11.988, 8.518], [4.533, 10.594, 6.749], [7.92, 12.826, 9.741], [4.97, 1.99, 11.728], [2.234, 10.463, 12.516], [12.269, 5.413, 2.585], [10.699, 7.871, 0.095], [11.478, 12.296, 6.951], [9.851, 7.739, 10.982], [4.255, 3.915, 2.621], [7.844, 2.125, 3.558], [2.567, 3.442, 1.143], [9.069, 5.306, 4.834], [3.136, 2.217, 10.268], [3.412, 11.366, 1.221], [1.106, 6.582, 3.356], [5.637, 10.752, 0.873], [3.21, 10.146, 3.15], [8.767, 6.297, 8.057], [2.265, 9.031, 9.159], [12.305, 10.684, 10.845], [9.526, 9.365, 1.497], [4.578, 0.7, 4.331], [2.563, 4.284, 9.307], [10.269, 2.241, 11.601], [7.179, 10.588, 9.423], [8.197, 0.988, 1.569], [5.994, 2.199, 7.857], [8.071, 9.237, 3.384], [6.554, 6.254, 7.37], [8.103, 9.266, 11.103], [1.029, 1.294, 10.816], [9.953, 10.619, 7.082], [3.916, 1.234, 8.269], [6.325, 8.805, 1.999], [7.854, 0.863, 7.65], [9.476, 7.461, 3.948], [8.541, 2.626, 13.016], [4.344, 7.242, 11.638], [9.486, 2.592, 7.903], [12.568, 1.595, 1.251], [9.447, 3.752, 3.134], [12.69, 4.872, 12.092], [12.655, 2.27, 4.809], [1.242, 8.956, 3.569], [3.073, 8.781, 6.997], [3.694, 11.643, 4.868], [1.505, 3.398, 5.519], [10.016, 4.682, 6.855], [12.555, 2.522, 12.165], [10.088, 0.245, 10.488], [0.257, 1.513, 8.618], [8.788, 5.786, 10.315], [6.206, 0.025, 11.359], [0.669, 12.564, 7.426], [3.683, 9.399, 11.005], [9.835, 12.788, 2.703], [10.751, 11.766, 12.127], [12.328, 5.231, 7.158], [9.065, 4.619, 1.009], [3.616, 2.857, 4.652], [11.735, 3.138, 2.886], [1.8, 11.313, 8.989], [6.776, 5.72, 5.118], [5.125, 11.186, 10.35], [8.265, 11.516, 3.98], [8.802, 10.761, 12.796], [11.128, 5.676, 0.588], [7.183, 12.354, 0.32], [11.07, 8.971, 3.192], [9.84, 3.754, 9.936]]}}, "structure_relaxed_by_dft": {"cubic_cell_side_angstrom": 13.046, "positions_angstrom": {"H": [[9.746, 10.124, 8.502], [2.0, 0.892, 2.905], [11.669, 2.228, 5.961], [2.074, 5.326, 10.151], [5.949, 5.146, 8.312], [5.34, 3.032, 1.948], [12.344, 6.351, 8.117], [2.759, 3.687, 12.667], [12.94, 9.044, 6.471], [12.912, 0.822, 4.452], [11.845, 10.652, 9.483], [7.879, 5.476, 0.747], [7.058, 7.768, 0.945], [2.347, 5.941, 2.844], [1.24, 9.649, 0.087], [6.01, 3.223, 6.758], [0.365, 9.778, 2.655], [5.684, 10.133, 12.442], [12.094, 8.577, 0.145], [11.272, 12.709, 5.514], [10.967, 8.036, 9.995], [8.134, 1.377, 4.777], [1.323, 4.405, 1.396], [7.053, 8.405, 11.661], [4.335, 1.68, 0.074], [4.234, 7.114, 3.856], [5.79, 0.764, 5.305], [12.304, 5.458, 10.691], [3.019, 1.51, 7.092], [9.413, 7.64, 7.806], [5.185, 0.662, 2.98], [6.391, 2.895, 9.093], [12.814, 9.303, 11.229], [11.308, 6.026, 3.679], [1.971, 6.173, 6.451], [1.082, 8.146, 9.447], [4.91, 6.531, 10.424], [5.864, 7.521, 7.963], [4.648, 5.221, 2.647], [1.893, 0.36, 0.53], [12.629, 11.717, 1.668], [6.894, 12.047, 3.47], [11.08, 4.266, 9.448], [3.742, 4.828, 8.47], [12.201, 8.11, 2.851], [11.5, 10.049, 4.282], [6.439, 7.131, 4.54], [4.416, 3.48, 5.614], [6.47, 2.854, 3.902], [5.388, 7.125, 12.714], [5.751, 4.838, 4.751], [3.685, 7.464, 6.564], [3.149, 6.515, 12.073], [0.726, 12.105, 4.223], [3.517, 7.505, 1.574], [10.349, 0.698, 3.766], [10.118, 9.417, 6.222], [9.281, 6.909, 2.588], [7.418, 5.781, 10.953], [7.417, 8.942, 6.556], [5.823, 3.113, 11.883], [0.916, 5.536, 12.397]], "Si": [[1.226, 11.995, 11.097], [4.343, 8.041, 2.698], [6.815, 10.179, 7.144], [0.956, 5.642, 5.486], [11.064, 0.938, 8.443], [1.584, 1.385, 1.561], [1.535, 11.727, 5.421], [0.898, 3.545, 7.739], [1.15, 9.44, 5.76], [11.526, 12.608, 1.185], [8.164, 11.884, 6.314], [4.011, 11.958, 8.498], [4.567, 10.542, 6.737], [7.883, 12.814, 9.731], [4.921, 1.925, 11.771], [2.336, 10.513, 12.585], [12.253, 5.472, 2.653], [10.745, 7.93, 0.162], [11.502, 12.266, 6.922], [9.935, 7.76, 11.033], [4.205, 3.808, 2.52], [7.763, 2.199, 3.591], [2.447, 3.491, 1.064], [8.971, 5.406, 4.922], [3.158, 2.228, 10.233], [3.545, 11.504, 1.252], [1.13, 6.614, 3.364], [5.648, 10.646, 0.809], [3.34, 10.085, 3.069], [8.809, 6.315, 8.137], [2.254, 9.019, 9.138], [12.38, 10.676, 10.875], [9.59, 9.425, 1.582], [4.629, 0.654, 4.366], [2.578, 4.278, 9.221], [10.341, 2.193, 11.477], [7.196, 10.552, 9.443], [8.108, 0.946, 1.646], [5.99, 2.194, 7.83], [8.012, 9.235, 3.355], [6.561, 6.267, 7.558], [8.158, 9.265, 11.14], [1.063, 1.282, 10.8], [9.972, 10.603, 7.112], [3.925, 1.204, 8.241], [6.365, 8.693, 1.89], [7.839, 0.835, 7.621], [9.435, 7.511, 3.963], [9.124, 2.518, 0.315], [4.381, 7.228, 11.63], [9.472, 2.573, 7.887], [12.355, 1.77, 1.247], [9.359, 3.856, 3.227], [12.647, 4.938, 12.042], [12.612, 2.227, 4.803], [1.322, 9.0, 3.488], [3.065, 8.756, 6.97], [3.77, 11.57, 4.825], [1.486, 3.363, 5.454], [10.012, 4.691, 6.878], [12.578, 2.579, 12.102], [10.078, 0.171, 10.449], [0.26, 1.484, 8.604], [8.8, 5.822, 10.402], [6.161, 13.024, 11.344], [0.699, 12.534, 7.401], [3.658, 9.369, 11.011], [9.791, 12.784, 2.76], [10.81, 11.773, 12.131], [12.338, 5.225, 7.132], [9.104, 4.689, 1.072], [3.597, 2.794, 4.581], [11.636, 3.23, 2.969], [1.837, 11.308, 8.979], [6.683, 5.86, 5.27], [5.128, 11.126, 10.352], [8.188, 11.494, 3.991], [8.873, 10.773, 12.834], [11.16, 5.728, 0.63], [7.188, 12.308, 0.294], [11.108, 8.985, 3.317], [9.746, 3.757, 9.921]]}}, "run_times": ["melt and quenches on learned NEPs in LAMMPS, and an anneal on PET-MAD-S 1.6, 6 runs (144 to 145 atoms): 3,281 to 8,587 s each on 4 vCPUs (AMD EPYC, Intel Xeon).", "r²SCAN+rVV10 relaxation in VASP, 6 runs (144 to 145 atoms): 271 to 1,082 s each on 16 vCPUs (AMD EPYC, Intel Xeon).", "r²SCAN response to a field in VASP, 3 runs (144 atoms): 490 to 1,138 s each on 16 vCPUs (AMD EPYC, Intel Xeon).", "r²SCAN response to a field in VASP (again, by damped steps, as the Born charges had missed their sum rule) (144 atoms): 2,029 s on 16 vCPUs (AMD EPYC).", "r²SCAN+rVV10 force constants in VASP, 3 runs (144 atoms): 538 to 774 s each on 16 vCPUs (AMD EPYC).", "r²SCAN+rVV10 elastic constants in VASP, 6 runs (144 to 145 atoms): 697 to 1,214 s each on 16 vCPUs (AMD EPYC, Intel Xeon).", "HSE06 levels in VASP, 4 runs (144 atoms): 65 to 124 s each on 16 vCPUs (AMD EPYC, Intel Xeon).", "r²SCAN optical spectrum in VASP, 4 runs (144 atoms): 289 to 377 s each on 16 vCPUs (AMD EPYC, Intel Xeon).", "r²SCAN response to a field in VASP, with no result: 76 s on 16 vCPUs (AMD EPYC)."]}